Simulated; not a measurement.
{"material": "amorphous TiO₂", "nominal_atomic_percent": {"O": 66.67, "Ti": 33.33}, "how_its_cells_were_made": "The learned potential PET-MAD-S 1.6 cooled 6 melts of about 99 atoms (starting temperature 2800 to 3200 K) at 62 to 70 K/ps, with its pressure corrected to DFT's, to 45% of their starting temperature, and then to 300 K in a few ps. VASP, in r²SCAN+rVV10 without spin, then relaxed each glass's atoms and volume at 0 K. Springs kept the hot anions from pairing. So fast a quench leaves more disorder than a real glass has, and the composition may really crystallise or unmix.", "cell": "Number 6 of 6. One cell's values scatter about the glass's.", "atoms_in_the_cell": {"O": 66, "Ti": 33}, "structure": {"method": "A learned potential's quench, last relaxed in r²SCAN+rVV10 by our DFT code.", "cubic_cell_side_angstrom": 10.308, "positions_angstrom": {"O": [[8.65, 5.59, 1.01], [6.07, 3.95, 6.78], [7.09, 1.68, 5.45], [3.35, 8.32, 9.46], [6.45, 1.39, 8.12], [9.43, 10.12, 6.3], [1.2, 2.28, 7.87], [2.6, 4.75, 8.85], [8.36, 0.36, 3.22], [9.29, 7.55, 5.92], [3.92, 6.04, 0.63], [3.61, 3.22, 6.97], [8.0, 5.83, 3.78], [10.26, 4.32, 8.63], [1.95, 9.95, 0.16], [2.29, 1.63, 5.15], [3.46, 3.77, 4.42], [10.1, 2.09, 0.44], [5.88, 4.12, 4.31], [6.51, 1.95, 2.19], [0.95, 9.92, 3.92], [0.02, 9.89, 1.44], [5.96, 9.64, 4.01], [6.67, 9.55, 6.71], [1.68, 7.72, 1.76], [4.82, 1.71, 4.04], [1.8, 10.11, 6.63], [7.34, 2.76, 10.3], [4.54, 1.15, 6.34], [0.59, 8.93, 8.61], [5.69, 9.17, 9.24], [5.07, 6.48, 8.37], [7.25, 8.06, 2.37], [4.92, 1.23, 0.26], [2.87, 5.64, 3.01], [6.69, 7.0, 0.18], [9.74, 6.7, 8.3], [1.23, 6.69, 9.99], [8.82, 3.07, 2.55], [1.12, 4.8, 6.4], [5.4, 6.52, 3.1], [9.08, 8.13, 0.2], [8.56, 2.52, 7.66], [2.28, 2.11, 0.07], [1.38, 7.0, 4.76], [3.48, 0.39, 8.49], [9.77, 7.84, 3.22], [1.12, 4.43, 0.98], [3.5, 8.49, 3.79], [1.95, 7.19, 7.3], [6.41, 6.69, 5.85], [5.18, 3.71, 9.29], [1.26, 2.32, 2.77], [7.63, 7.7, 8.25], [4.32, 8.68, 6.97], [4.69, 8.77, 1.27], [4.0, 3.24, 1.98], [3.04, 0.62, 2.13], [7.6, 4.95, 8.71], [3.71, 5.63, 6.17], [6.06, 4.63, 1.67], [0.34, 4.93, 3.8], [10.09, 2.26, 5.45], [7.77, 0.02, 0.82], [8.75, 4.71, 5.99], [8.47, 10.01, 8.53]], "Ti": [[7.2, 6.12, 2.01], [6.94, 3.29, 8.48], [6.63, 0.96, 3.84], [0.14, 3.77, 2.48], [4.91, 2.93, 5.58], [8.37, 6.28, 9.6], [3.81, 10.13, 0.21], [0.96, 3.08, 9.67], [8.73, 9.16, 2.28], [7.11, 5.09, 5.34], [4.17, 4.75, 7.97], [8.17, 1.86, 1.33], [2.2, 5.98, 1.2], [0.62, 0.58, 5.37], [0.67, 8.51, 0.12], [2.37, 5.34, 5.09], [2.71, 1.51, 7.09], [9.34, 8.45, 7.54], [7.98, 0.86, 6.93], [10.0, 3.51, 6.75], [4.84, 7.34, 10.05], [4.59, 4.79, 2.98], [3.11, 1.98, 3.41], [9.7, 6.55, 4.48], [2.58, 8.77, 7.77], [5.15, 8.35, 3.02], [5.43, 2.9, 0.78], [5.23, 0.11, 7.63], [1.09, 5.82, 8.22], [1.29, 1.01, 1.27], [5.99, 7.78, 7.17], [7.51, 9.14, 9.79], [1.74, 8.3, 3.53]]}}, "density": {"method": "The volume that VASP's r²SCAN+rVV10 gave after the learned potential's quench.", "known_error": "It was 4% from the measured density (root mean square) in 45 oxide glasses and dense films.", "g_per_cm3": 4.0}, "thermal_conductivity": {"method": "Calculated by the harmonic theory of Allen and Feldman, in r²SCAN+rVV10 without spin, by our plane-wave PAW DFT code. That relaxed the cell's atoms again at its volume, to 0.003 eV/Å, and found its force constants by perturbation theory, at 500 eV and Γ. They were interpolated to 4×4×4 wavevectors, with the long-ranged forces of the Born charges. A mode's diffusivity sums its couplings to the others by the heat flux, and we gave that sum's delta function a Gaussian's standard deviation of 1.2 meV, which is four spacings of the lower half of the modes. The modes have Bose–Einstein statistics, and the structure is frozen at every temperature. Anharmonicity, the long free paths of sound waves, any electrons' heat and a film's interfaces are left out.", "known_error": "It usually reads low, and it failed its check on films. For about 55 bulk oxide glasses at room temperature, it gave a median 0.8 of the measured value, and 0.65 to 1.1 for eight in ten. About a quarter of those were measured as diffusivities, which we multiplied by our own heat capacities. For 19 oxide and nitride films the median was 0.8 too, but that range was 0.5 to 1.6, and it predicted the changes between one laboratory's films no better than assuming none. In–Zn and In–Ga–Zn oxides read 0.45 to 0.75, and no oxide of Hf or Zr could be checked. Other temperatures are nearly unchecked, and the cold values can be much lower still, as Si₃N₄'s was at 100 K.", "cautions": ["Some of these results are doubtful; see the notes after them."], "at_300_k_w_per_m_k": 1.31, "along_x_y_and_z_at_300_k_w_per_m_k": [1.35, 1.35, 1.21], "by_temperature_w_per_m_k": {"100 K": 0.578, "150 K": 0.856, "200 K": 1.06, "250 K": 1.2, "300 K": 1.31, "400 K": 1.44, "500 K": 1.51, "600 K": 1.55}, "notes_on_the_results": {"cautions": ["In this cell, some interpolated modes away from Γ are imaginary, and are left out.", "In this cell, halving or doubling the Gaussian changes the value at 100 K by 19%."]}}, "dielectric_response": {"method": "Perturbation theory in r²SCAN+rVV10 by our DFT code, on a shifted 2×2×2 mesh, with the ions' part from the harmonic modes at Γ. One soft mode can dominate that part in a cell.", "known_error": "These weren't themselves checked against measurements. In 356 oxide cells both constants were a median 2% above those of a method in VASP, whose static constant erred by about 25% against measured oxides. That one was 1.6 to 1.8 times too high for five of nine films with much La or Zr, and only 0.4 to 0.6 of the four highest measured constants, those of Nb₂O₅, SrTa₂O₆, LaLuO₃ and a bismuth borate.", "electronic_dielectric_constant": 5.89, "static_dielectric_constant": 40.5, "mean_born_charges_e": {"O": -2.77, "Ti": 5.55}}, "run_times": ["r²SCAN+rVV10 relaxation, perturbation theory with a field and Allen–Feldman sums in our DFT code (99 atoms): 544 s on 16 vCPUs (AMD EPYC)."]}